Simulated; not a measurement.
{"formula": "Sr2ScTaO6", "space_group": "Fm-3m", "property": "band gap under pressure", "method": {"name": "r²SCAN, from cells of slightly less and more volume with the shape and atoms relaxed, at 0 K", "program": "dft", "known_error": "In our tests of r²SCAN on nine mostly stiff crystals without moments, the gap's dE/d ln V was on average 1.0 eV from the measured one and its dE/dP 7 meV per GPa, though a soft crystal's error per GPa can be many times that."}, "notes": ["The slopes leave out spin–orbit coupling, which can change them.", "The remaining notes are on the crystal's structure and ground state.", "In a wide-gap oxide of Ti, V, Nb, Ta, Mo or W, the gap in r²SCAN is typically 0 to 15% below the measured edge of absorption, by our tests."], "caution": "The crystal's structure or ground state is in some doubt; see the notes after the results.", "values": {"gap_slope_with_pressure_meV_per_GPa": 12.5, "gap_slope_with_log_volume_eV": -2.11, "least_direct_gap_slope_with_log_volume_eV": -2.11, "hydrostatic_bulk_modulus_GPa": 169}, "structure": {"cell": {"a": 8.093}, "sites": [["Sr", "8c", 0.25, 0.25, 0.25], ["Sc", "4a", 0, 0, 0], ["Ta", "4b", 0.5, 0.5, 0.5], ["O", "24e", 0.2558, 0, 0]], "relaxed_in": "r²SCAN", "starting_structure": "a guess, made by putting other elements into a known structure and scaling its cell"}, "ground_state": {"method": "r²SCAN", "program": "dft", "energy_above_hull_meV_per_atom": 20, "band_gap_eV": 3.73, "band_gap_with_spin_orbit_eV": 3.65, "magnetic_order": "none"}, "notes_on_the_results": {"notes": ["With 2% less and more volume (steps of 0.02 in ln V), and the shape and atoms relaxed, the pressure changes by +3.53 and −3.23 GPa, which is a bulk modulus of 169 GPa.", "The r²SCAN gap changes by +42 meV when squeezed and by −43 meV when stretched, so dE/d ln V is −2.11 eV and dE/dP is 12.5 meV per GPa.", "The gap stays direct, so the least direct gap has nearly the same slope.", "The remaining notes are on the crystal's structure and ground state.", "The crystal lies 20 meV per atom above another structure of this formula, one from the Materials Project in space group P2_1/c."]}, "run_times": {"this_property": ["r²SCAN relaxation in a fixed cell, 3 runs (10 atoms, 7×7×7 k-mesh): from 7 s (1 step) to 15 s (3 steps) on 4 vCPUs (Intel Xeon), summing to 34 s.", "r²SCAN single point with band energies, 3 runs (10 atoms, 4×4×4 k-mesh, bands at 22 k-points): 6 to 9 s each on 4 vCPUs (Intel Xeon), summing to 24 s.", "Together these used 3.9 vCPU-minutes."]}}